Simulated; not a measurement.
{"formula": "NaPdSnO4", "space_group": "Imma", "property": "magnetic ground state among collinear orders", "method": {"name": "r²SCAN", "program": "dft", "known_error": "On insulators without a U in our tests, it told rightly whether a magnet has a net moment or is an antiferromagnet in 124 of 135, missed measured ordered moments by 0.4 μB on average, and gave an order to 9 of 22 that really have none. Its competing phases and elements may have used any of our builds. Put on one zero, their energies agreed within 0.13 meV per atom in nine of ten, but about one magnetic run in fifty ended in another state."}, "notes": ["The moments are spins alone, and a site's is that within a sphere whose radius is about 0.4 of its atom's shortest bond.", "A label such as O2 counts that element's sites, in the structure's order.", "The values with spin–orbit coupling rest on a further run, with no atom moved and the spins started along c. All the others leave it out."], "caution": "Some of these results are doubtful; see the notes after them.", "values": {"magnetic_order": "antiferromagnetic", "kind_of_order_is_decided_in_this_method": true, "net_moment_μB_per_formula_unit": 0.0, "site_moments_μB": {"Pd": [0.52, -0.52], "O2": [0.14, -0.14]}, "with_spin_orbit": {"sizes_of_spin_moments_μB": {"Pd": 0.52}}, "without_it_on_the_same_k_points": {"sizes_of_spin_moments_μB": {"Pd": 0.52}}, "list_of_orders": [{"order": "the ground state's order (spins opposed in none of the Pd–Pd pairs at 3.10 Å, all at 5.68 Å and none at 6.26 Å)", "energy_meV_per_magnetic_atom": -13.9}, {"order": "spins opposed in all of the Pd–Pd pairs at 3.10 Å, none at 5.68 Å and none at 6.26 Å", "energy_meV_per_magnetic_atom": -11.1}, {"order": "spins opposed in none of the Pd–Pd pairs at 3.10 Å, half at 5.68 Å and all at 6.26 Å", "energy_meV_per_magnetic_atom": -7.4}, {"order": "spins opposed in half of the Pd–Pd pairs at 3.10 Å, half at 5.68 Å and all at 6.26 Å", "energy_meV_per_magnetic_atom": -6.2}, {"order": "parallel spins", "energy_meV_per_magnetic_atom": 0}]}, "structure": {"cell": {"a": 6.207, "b": 6.263, "c": 9.477}, "sites": [["Na", "4e", 0, 0.25, 0.6355], ["Pd", "4c", 0.25, 0.25, 0.25], ["Sn", "4a", 0, 0, 0], ["O", "8h", 0, 0.0382, 0.2214], ["O", "8i", 0.2179, 0.25, 0.0036]], "relaxed_in": "r²SCAN", "starting_structure": "a calculated one from the Alexandria database"}, "ground_state": {"method": "r²SCAN", "program": "dft", "energy_above_hull_meV_per_atom": 83}, "notes_on_the_results": {"notes": ["By their coarse meshes of k-points, the list's energies can be several meV off.", "Spins are parallel out to 3.10 Å, and opposed in all of the Pd–Pd pairs at 5.68 Å and in none at 6.21 Å. The spins form alternating (001) layers, 4.7 Å apart.", "This is the lowest state found from nine collinear starts. The list's distances and energies, per Pd, are from rougher runs with fewer k-points, on the structure relaxed from parallel spins. With the full k-points, and relaxed only where that promised a gain, this state lies 13.9 meV per Pd below parallel spins. Relaxing this order promised next to no gain, so its structure is the one to which the parallel start relaxed. The list leaves out further states, from −6.1 up.", "Without a U, the gap in r²SCAN of a compound with moments on an open d shell can be several times too narrow."]}}